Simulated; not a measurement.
{"material": "amorphous SiO₂/largely crystalline HfO₂ with an oxide layer of 75% Ge and 25% In", "family": "dipole layers between amorphous silica and largely crystalline hafnia", "design": {"dopant": "In", "codopant": "Ge", "share": 75}, "added_cations_1e14_per_cm2": {"Ge": 5.44, "In": 1.81}, "method": "Learned potentials made this structure. NEP89 quenched the two films, and PET-MAD relaxed them, and then, with every mass set to 25 u, melted the middle of the stack at 5000 K, held it at 3200 K for 4.5 ps, cooled it to 1400 K in 9 ps and then to 100 K, and relaxed it. r²SCAN at 500 eV (PAW, Γ point, dipole correction) then relaxed it for up to 12 steps, towards 0.12 eV/Å. Atoms tagged 0 stayed where the potentials put them, and those tagged 2 moved as one body. The undoped stacks' and crystalline oxides' values were calculated beforehand in the DFT code, with the same PAW files. A threshold shift is the vacuum step of a blank, which is the same stack with a layer of HfO₂, less this stack's.", "check_against_measurements": "This method missed its check: for six elements, differences between mean shifts were 0.32 V off, where 0.25 was allowed and predicting no change gives 0.44. That supports a large change's direction, and not its size. The other quantities are unchecked. No measured shift was compared for Ge. No measured shift was compared for In.", "limits": "There is no silicon channel, gate metal or fixed charge, and the layer was put at the interface by hand. The potentials have no explicit long-range electrostatics. PET-MAD's energies favour large dipoles more than r²SCAN's do, so it probably exaggerates differences between layers. The slab's free faces can set its gap. The melt's height is fixed by an assumed volume for each oxide, which the added thickness mostly repeats.", "note": "This is one small glass. Its step scatters from glass to glass by 0.6 to 1.2 V, depending on the layer, so only the mean of many is a prediction. A state's shares are as the DFT code divides it among the atoms, and another division would give other shares.", "zero_of_the_shifts": "The blank only adds HfO₂ to HfO₂, which should shift nothing, yet its vacuum step lies 0.26 ± 0.05 V from that of the stack with no layer, for an unknown cause. So the zero of these shifts is unsure by about that much, and those from the blank were mostly more negative than the measured ones. This layer's mean shift is negative from the blank and positive from the stack with no layer, so the calculation doesn't show which way it moves a threshold.", "threshold_shift_of_all_cells_V": {"mean": -0.107, "standard_error": 0.071, "cells": 124, "mean_from_the_stack_with_no_layer": 0.168}, "r2SCAN": {"vacuum_step_hafnia_less_silica_eV": 0.128, "slab_gap_eV": 2.629, "highest_filled_state_shares": {"O": 0.95, "Si": 0.0, "Hf": 0.05, "Ge": 0.0, "In": 0.0}, "lowest_empty_state_shares": {"O": 0.57, "Si": 0.04, "Hf": 0.04, "Ge": 0.05, "In": 0.3}, "threshold_shift_V": -2.051, "largest_force_left_eV_per_angstrom": 0.106, "dopants": {"Ge": {"effective_coordination_number": 4.11, "oxygen_bond_angstrom": 1.76, "share_of_its_oxygens_on_Si": 0.36, "share_of_its_oxygens_on_Hf": 0.55}, "In": {"effective_coordination_number": 4.29, "oxygen_bond_angstrom": 2.1, "share_of_its_oxygens_on_Si": 0.12, "share_of_its_oxygens_on_Hf": 0.62}}, "Si_O_Si_bridges": 44, "oxygens_on_one_Si": 8, "O_O_bonds": 0}, "structure_from_the_learned_potentials": {"cell_angstrom": [10.5, 10.5, 29.0], "elements": "O O O O O Si O Si O O O O Si O Si O Si O Si O O O O Si O Si Si Si O Si O O O Si O Si Si O Si Si O O Si O O Si O Si O O O O O O O Si Si O O O O Si O O O O O O Si O O Si O O O O Hf O Hf Hf Hf Hf O O O O O O O Hf O O O O O O Hf O Hf Hf O O O O O O Hf O O O O Hf O Hf O O O Hf O Hf O O O O Hf O O O O O Hf Hf Hf O O Hf Hf O O Hf O Hf Hf Hf Ge O O O O In Ge O O Ge Ge O O O O Ge O O Ge O In O O", "tags": "11101000101010011001111111101001000111111101001000110011101000000100001011211122222121222121112122121111212211212121222222112212221211111211211211111111111111111111111", "positions_angstrom": [[4.491, 1.584, 10.353], [2.38, 7.826, 9.982], [4.705, 9.378, 12.536], [7.817, 4.798, 7.995], [10.264, 4.205, 12.173], [1.522, 1.25, 6.244], [5.402, 3.393, 7.738], [4.64, 0.647, 6.375], [5.921, 1.959, 15.347], [2.52, 8.545, 5.424], [4.255, 4.628, 9.807], [1.077, 5.396, 6.725], [4.492, 0.291, 9.4], [9.558, 6.74, 7.956], [8.636, 4.002, 6.839], [9.671, 0.923, 9.57], [3.556, 8.755, 13.464], [3.071, 0.876, 6.13], [10.462, 2.067, 8.598], [6.456, 0.683, 11.845], [2.202, 8.575, 12.584], [7.671, 6.883, 9.693], [6.053, 3.4, 11.353], [9.893, 5.684, 11.477], [0.218, 1.53, 11.877], [1.398, 8.172, 11.239], [5.956, 9.639, 11.57], [1.106, 8.886, 6.142], [8.498, 6.23, 12.096], [4.436, 5.568, 5.743], [0.708, 10.421, 5.681], [0.63, 3.017, 9.783], [4.964, 9.688, 5.742], [10.241, 6.297, 6.537], [1.336, 2.779, 5.639], [9.051, 9.855, 13.801], [5.082, 4.726, 11.213], [9.047, 10.282, 12.23], [5.422, 1.923, 11.641], [10.079, 0.275, 11.058], [4.103, 4.788, 12.499], [9.605, 5.149, 9.987], [2.011, 4.146, 6.271], [0.496, 9.458, 10.802], [1.316, 8.785, 7.768], [4.153, 4.334, 8.223], [2.13, 3.223, 11.975], [5.995, 3.208, 6.214], [0.04, 7.7, 5.759], [4.352, 5.691, 7.364], [0.531, 6.815, 11.542], [5.92, 6.083, 11.371], [7.597, 3.036, 6.108], [9.241, 5.176, 5.87], [2.985, 10.234, 9.292], [0.69, 2.982, 11.392], [7.268, 6.932, 11.259], [9.753, 3.099, 7.58], [7.039, 8.452, 11.754], [5.626, 4.54, 5.349], [3.855, 8.33, 7.663], [4.02, 8.399, 6.033], [4.667, 7.1, 5.297], [5.421, 1.825, 5.61], [1.115, 1.322, 7.789], [5.452, 9.636, 10.029], [2.792, 3.655, 7.624], [5.012, 0.698, 7.96], [2.661, 8.774, 8.685], [3.067, 4.83, 5.229], [3.336, 9.76, 14.711], [8.626, 5.834, 8.925], [4.284, 6.558, 18.78], [9.344, 3.161, 19.908], [2.238, 1.969, 23.77], [2.779, 6.157, 16.252], [5.534, 8.015, 18.211], [5.794, 5.039, 20.183], [7.488, 8.366, 23.343], [2.236, 5.78, 22.247], [0.488, 8.368, 23.345], [0.488, 3.116, 23.345], [7.488, 6.893, 21.955], [9.337, 0.539, 20.075], [0.487, 9.618, 21.76], [7.742, 4.826, 14.838], [0.488, 1.645, 21.955], [5.739, 7.221, 23.769], [0.488, 4.368, 21.762], [7.076, 5.512, 16.531], [9.236, 9.66, 23.716], [0.176, 2.961, 15.42], [2.264, 5.636, 19.959], [8.836, 7.033, 16.416], [9.237, 1.969, 23.768], [2.256, 3.137, 20.044], [3.988, 8.366, 23.346], [7.487, 1.644, 21.954], [5.833, 1.013, 18.474], [5.737, 5.78, 22.247], [8.448, 4.695, 17.789], [4.503, 2.28, 19.353], [5.161, 4.924, 15.204], [7.167, 6.867, 18.363], [2.237, 7.22, 23.771], [9.061, 8.408, 19.572], [5.736, 0.531, 22.244], [9.237, 7.219, 23.77], [7.611, 0.89, 17.18], [0.86, 7.952, 18.691], [3.985, 4.366, 21.764], [0.169, 9.554, 19.683], [7.487, 9.617, 21.759], [2.366, 6.83, 18.183], [3.986, 9.616, 21.761], [0.29, 5.814, 14.703], [2.235, 9.661, 23.719], [2.237, 0.531, 22.245], [0.488, 6.894, 21.956], [9.238, 0.532, 22.244], [5.737, 1.97, 23.769], [5.737, 4.412, 23.721], [0.58, 2.533, 18.208], [9.302, 5.619, 20.087], [7.487, 3.116, 23.345], [3.988, 1.644, 21.956], [7.215, 2.27, 19.2], [3.987, 6.893, 21.959], [7.485, 4.367, 21.762], [2.234, 4.411, 23.722], [7.567, 4.249, 19.577], [9.238, 5.78, 22.246], [9.166, 1.682, 18.518], [3.094, 3.723, 17.565], [10.138, 10.42, 17.723], [2.469, 1.735, 18.62], [4.014, 4.347, 19.591], [9.237, 4.41, 23.718], [1.951, 0.272, 19.833], [4.65, 3.252, 16.227], [5.738, 9.662, 23.718], [0.558, 4.168, 19.622], [9.315, 6.851, 18.486], [3.988, 3.116, 23.346], [6.753, 0.483, 15.689], [3.536, 8.636, 17.466], [5.588, 9.872, 16.495], [9.36, 8.261, 13.883], [1.985, 0.344, 16.688], [9.497, 4.12, 14.354], [3.368, 3.354, 13.164], [0.76, 8.38, 15.935], [4.025, 7.288, 13.945], [10.052, 7.311, 15.19], [0.471, 10.102, 16.216], [4.104, 1.202, 17.194], [4.456, 2.009, 12.94], [5.728, 9.759, 19.26], [0.685, 5.475, 17.911], [3.657, 10.064, 16.412], [3.005, 3.404, 14.852], [7.562, 10.188, 14.39], [4.299, 6.428, 15.407], [10.12, 0.141, 14.771], [1.436, 4.347, 16.2], [5.648, 7.144, 16.298], [5.856, 4.126, 17.586]]}, "structure_after_r2SCAN": {"cell_angstrom": [10.5, 10.5, 29.0], "elements": "O O O O O Si O Si O O O O Si O Si O Si O Si O O O O Si O Si Si Si O Si O O O Si O Si Si O Si Si O O Si O O Si O Si O O O O O O O Si Si O O O O Si O O O O O O Si O O Si O O O O Hf O Hf Hf Hf Hf O O O O O O O Hf O O O O O O Hf O Hf Hf O O O O O O Hf O O O O Hf O Hf O O O Hf O Hf O O O O Hf O O O O O Hf Hf Hf O O Hf Hf O O Hf O Hf Hf Hf Ge O O O O In Ge O O Ge Ge O O O O Ge O O Ge O In O O", "tags": "11101000101010011001111111101001000111111101001000110011101000000100001011211122222121222121112122121111212211212121222222112212221211111211211211111111111111111111111", "positions_angstrom": [[4.49, 1.566, 10.352], [2.37, 7.814, 9.965], [4.647, 9.306, 12.419], [7.817, 4.798, 7.995], [10.255, 4.145, 12.137], [1.522, 1.25, 6.244], [5.402, 3.393, 7.738], [4.64, 0.647, 6.375], [5.913, 1.906, 15.298], [2.52, 8.545, 5.424], [4.262, 4.622, 9.8], [1.077, 5.396, 6.725], [4.507, 0.276, 9.401], [9.558, 6.74, 7.956], [8.636, 4.002, 6.839], [9.649, 0.931, 9.54], [3.496, 8.748, 13.39], [3.071, 0.876, 6.13], [10.462, 2.067, 8.598], [6.419, 0.653, 11.861], [2.121, 8.629, 12.534], [7.682, 6.883, 9.698], [6.04, 3.373, 11.357], [9.901, 5.632, 11.466], [0.298, 1.46, 11.812], [1.353, 8.149, 11.201], [5.949, 9.608, 11.547], [1.106, 8.886, 6.142], [8.502, 6.178, 12.081], [4.436, 5.568, 5.743], [0.708, 10.421, 5.681], [0.63, 3.014, 9.762], [4.964, 9.688, 5.742], [10.241, 6.297, 6.537], [1.336, 2.779, 5.639], [9.001, 9.834, 13.727], [5.081, 4.707, 11.215], [8.999, 10.322, 12.168], [5.4, 1.901, 11.653], [10.062, 0.249, 11.01], [4.082, 4.778, 12.474], [9.594, 5.122, 9.97], [2.011, 4.146, 6.271], [0.408, 9.391, 10.723], [1.316, 8.785, 7.768], [4.153, 4.334, 8.223], [2.15, 3.224, 11.896], [5.995, 3.208, 6.214], [0.04, 7.7, 5.759], [4.352, 5.691, 7.364], [0.535, 6.766, 11.504], [5.93, 6.055, 11.356], [7.597, 3.036, 6.108], [9.241, 5.176, 5.87], [2.996, 10.225, 9.296], [0.698, 2.947, 11.37], [7.277, 6.907, 11.266], [9.753, 3.099, 7.58], [7.035, 8.426, 11.755], [5.626, 4.54, 5.349], [3.855, 8.33, 7.663], [4.02, 8.399, 6.033], [4.667, 7.1, 5.297], [5.421, 1.825, 5.61], [1.115, 1.322, 7.789], [5.499, 9.632, 9.986], [2.792, 3.655, 7.624], [5.012, 0.698, 7.96], [2.661, 8.774, 8.685], [3.067, 4.83, 5.229], [3.368, 9.791, 14.61], [8.626, 5.834, 8.925], [4.25, 6.533, 18.669], [9.35, 3.064, 19.816], [2.242, 1.882, 23.692], [2.689, 6.1, 16.16], [5.45, 8.041, 18.121], [5.806, 4.995, 20.071], [7.491, 8.279, 23.265], [2.24, 5.693, 22.17], [0.491, 8.28, 23.267], [0.492, 3.029, 23.267], [7.492, 6.806, 21.877], [9.353, 0.447, 19.987], [0.49, 9.531, 21.682], [7.636, 4.874, 14.776], [0.492, 1.558, 21.877], [5.742, 7.134, 23.691], [0.492, 4.281, 21.684], [6.985, 5.559, 16.482], [9.239, 9.573, 23.638], [0.043, 2.94, 15.351], [2.243, 5.576, 19.876], [8.87, 7.055, 16.318], [9.24, 1.882, 23.691], [2.248, 3.068, 19.972], [3.992, 8.279, 23.268], [7.49, 1.556, 21.877], [5.813, 0.986, 18.363], [5.74, 5.693, 22.169], [8.356, 4.796, 17.76], [4.51, 2.269, 19.244], [5.038, 4.883, 15.084], [7.142, 7.02, 18.175], [2.241, 7.132, 23.693], [9.106, 8.271, 19.64], [5.74, 0.444, 22.166], [9.241, 7.132, 23.692], [7.62, 0.811, 17.086], [0.805, 7.914, 18.488], [3.989, 4.279, 21.686], [0.168, 9.455, 19.62], [7.49, 9.53, 21.681], [2.321, 6.765, 18.086], [3.989, 9.529, 21.684], [0.235, 5.794, 14.549], [2.238, 9.574, 23.641], [2.24, 0.444, 22.168], [0.491, 6.807, 21.878], [9.241, 0.444, 22.166], [5.741, 1.883, 23.692], [5.74, 4.325, 23.643], [0.576, 2.477, 18.102], [9.298, 5.532, 20.008], [7.491, 3.028, 23.267], [3.991, 1.557, 21.878], [7.224, 2.214, 19.076], [3.991, 6.806, 21.881], [7.489, 4.28, 21.684], [2.238, 4.324, 23.644], [7.586, 4.159, 19.555], [9.241, 5.693, 22.168], [9.168, 1.58, 18.44], [3.073, 3.685, 17.487], [10.104, 10.314, 17.64], [2.448, 1.678, 18.554], [4.005, 4.303, 19.526], [9.24, 4.322, 23.64], [1.952, 0.197, 19.737], [4.616, 3.22, 16.145], [5.741, 9.574, 23.64], [0.55, 4.099, 19.565], [9.283, 6.803, 18.41], [3.991, 3.028, 23.268], [6.73, 0.416, 15.623], [3.465, 8.615, 17.364], [5.549, 9.836, 16.449], [9.344, 8.251, 13.755], [1.937, 0.332, 16.569], [9.39, 4.159, 14.343], [3.333, 3.352, 13.135], [0.808, 8.375, 15.736], [3.896, 7.262, 13.858], [10.059, 7.306, 15.07], [0.434, 10.054, 16.126], [4.061, 1.167, 17.113], [4.418, 2.0, 12.93], [5.669, 9.775, 19.199], [0.648, 5.395, 17.841], [3.602, 10.049, 16.33], [2.912, 3.339, 14.802], [7.491, 10.11, 14.298], [4.196, 6.388, 15.308], [10.034, 0.13, 14.717], [1.376, 4.224, 16.179], [5.525, 7.123, 16.2], [5.82, 4.11, 17.444]]}, "run_times": ["melt and quench of 2 cells with the learned potential PET-MAD, 64 runs (167 atoms): 2,345 to 8,513 s each on 4 vCPUs (AMD EPYC, Intel Xeon).", "r²SCAN relaxation, 126 runs (167 atoms): 116 to 744 s each on 16 vCPUs (AMD EPYC, Intel Xeon).", "HSE06 single point, 4 runs (167 atoms): 436 to 985 s each on 16 vCPUs (AMD EPYC, Intel Xeon).", "r²SCAN relaxation (167 atoms): 988 s on 16 vCPUs (Intel Xeon)."]}